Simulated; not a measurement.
{"formula": "SiC", "space_group": "F-43m", "property": "point defect", "of": {"defect": "Gd on C's site"}, "method": {"name": "DD-RSH-CAM supercell at one k-point, with the atoms relaxed from where r²SCAN left them after a search in PBEsol, and corrected for its size, with r²SCAN's changes of energy in a larger supercell of 144 atoms, with the 4f electrons of Gd held in the core, as many as Gd³⁺ has", "program": "VASP 6.6.1, with our DFT code for the band gap and the permittivities, and pydefect 0.10.1 for the correction", "known_error": "This sort of defect wasn't checked systematically, but donors' levels deeper than 0.1 eV were 0.4 eV from measured ones on average, and anion vacancies' 0.2 eV; any level at which the 4f shell of Gd gains or loses an electron is missing, and so is any charge that needs one; those tests had no larger supercell and no relaxation in the hybrid. This method failed a later check on impurities of many sorts, though it would have passed without the cases in Ge. It missed 6 of 24 measured levels, and we allowed at most a fifth. With each missed one put at a band edge, it was off by 19% of the gap on average, and a guess of mid-gap by 28%. That leaves out 82 more, which it hadn't settled or hadn't been run for. Of the 17 in hosts other than Ge it missed 3, and was off by 14%, against that guess's 25%."}, "notes": ["VASP then relaxed the perfect cell and five of the defect's structures in DD-RSH-CAM, on the same lattice. The perfect cell's atoms hardly moved. The valence-band top is the perfect cell's highest level, moved by r²SCAN's step from its k-point to the true top, and the gap of 2.5 eV is DD-RSH-CAM's by our DFT code. DD-RSH-CAM's share of exact exchange falls from 100% at short range to 15% at long range, which is the inverse of the crystal's electronic permittivity, and is half way between at 0.3 Å.", "The remaining notes are on the crystal's structure and ground state.", "The gap in r²SCAN is typically 20 to 30% too narrow, by our tests."], "caution": "Some of these results are doubtful; see the notes after them.", "values": {"host_band_gap_eV": 2.46, "stable_charges": [3, 2, 1, 0], "further_charges_may_be_stable": true, "transition_levels": [{"charges": "+3/+2", "above_valence_band_eV": 1.21, "below_conduction_band_eV": 1.24}, {"charges": "+2/+1", "above_valence_band_eV": 1.71, "below_conduction_band_eV": 0.74}, {"charges": "+1/0", "above_valence_band_eV": null, "below_conduction_band_eV": null}]}, "structure": {"cell": {"a": 4.356}, "sites": [["Si", "4a", 0, 0, 0], ["C", "4c", 0.25, 0.25, 0.25]], "relaxed_in": "r²SCAN", "starting_structure": "a measured one from the Crystallography Open Database"}, "ground_state": {"method": "r²SCAN", "program": "our DFT code", "energy_above_hull_meV_per_atom": 0, "magnetic_order": "none"}, "notes_on_the_results": {"notes": ["Charges from +3 to −1 were calculated, in a supercell of 72 atoms whose images lie 9.7 Å apart. There, at one mean-value k-point, away from Γ, VASP relaxed 17 defect structures with PBEsol, and then, with r²SCAN, the best at each charge that the defect held. A relaxation stops, often at its first step in the second functional, once it is predicted to gain under 4 meV more in the first or 8 meV in the second, and that gain is counted. One that runs out of steps may have up to 50 meV left. The size correction (after Kumagai and Oba) uses a static permittivity of 9.8.", "A carrier that is widely spread in r²SCAN isn't shown to be localised in the hybrid. In so small a cell its exchange with itself and the size correction then make its level too deep, so that isn't settled.", "With r²SCAN, VASP also relaxed the states that are stable or nearly so in a larger supercell, of 144 atoms whose images lie 12.7 Å apart, and corrected them likewise. That changed their energies by +0.50 eV at +3, +0.52 eV at +2, +0.49 eV at +1 and +0.11 eV at 0. DD-RSH-CAM wasn't run in that cell, and its energies at those charges are given the same changes. A still larger cell might move a level by up to as much again, either way.", "As the Fermi level rises through the gap, the defect's charge goes from +3 to +2, then +1, then 0. (+3/+2) lies 1.21 eV above the valence-band top and 1.24 eV below the conduction-band bottom. (+2/+1) lies 1.71 eV above the valence-band top and 0.74 eV below the conduction-band bottom. (+1/0) isn't settled, and came out 1.97 eV above the valence-band top and 0.49 eV below the conduction-band bottom. No negative state was found to be stable in the gap (though the crossing (0/−1) lies only 0.27 eV inside the conduction band).", "Counting from the valence-band top, the study from r²SCAN's energies, in HSE06's gap of 2.2 eV, has (+3/+2) at 1.12 eV; (+2/+1) at 1.74 eV; (+1/0) at 1.91 eV. That puts (+3/+2) 1.11 eV, (+2/+1) 0.49 eV and (+1/0) 0.32 eV below HSE06's conduction-band bottom.", "At a charge of 0, with one unpaired electron and 61% of the atoms' spin on two Si and one Gd, it has 5 C at 2.44 to 2.81 Å and 5 Si at 2.48 to 2.77 Å, where C had 4 Si at 1.89 Å, and lies 0.9 Å off the site, and 2 Si atoms have moved 0.9 Å away from the defect's site. At a charge of +1, it has 5 C at 2.44 to 2.82 Å and 5 Si at 2.48 to 2.78 Å, where C had 4 Si at 1.89 Å, and lies 0.9 Å off the site, and 2 Si atoms have moved 0.9 Å away from the defect's site. At a charge of +2, with one unpaired electron and 44% of the atoms' spin on one Gd, it has 6 Si at 2.45 to 2.90 Å and 4 C at 2.49 to 2.60 Å, where C had 4 Si at 1.89 Å, and lies 1.0 Å off the site, and 2 Si atoms have moved 1.0 Å away from the defect's site. At a charge of +3, it has 6 Si at 2.44 to 2.82 Å and 4 C at 2.51 Å, where C had 4 Si at 1.89 Å, and lies 1.0 Å off the site, and 2 Si atoms have moved 1.0 Å away from the defect's site.", "At a charge of −1 it can rearrange, but the best such structure that was found misses being stable by 0.27 eV where it comes nearest: it has 7 Si at 2.41 to 2.89 Å and 3 C at 2.42 to 2.49 Å, where C had 4 Si at 1.89 Å, and lies 1.0 Å off the site, and 2 Si atoms have moved 0.7 to 0.8 Å away from the defect's site.", "The defect's own relaxation in DD-RSH-CAM gained 0.05 eV at +3, 0.04 eV at +2, 0.04 eV at +1, 0.02 eV at 0 and 0.10 eV at −1.", "The 4f electrons of Gd are held in the core, so any band edge, level or trapping that they would bring is left out. Not every starting structure settled in the search for a distortion that traps an electron at a charge of +1, so a lower state at a charge of 0 may have been missed.", "No charge more positive than +3 was calculated, though it may reach one, so a level may be missing. Only the nearest neighbours are listed, so longer bonds may be left out.", "The functionals r²SCAN, HSE06 and DD-RSH-CAM agree that this defect can turn positive (a donor level), and that it is stable at a charge of +3, +2, +1 and 0. A level counts here however deep it is, and needn't dope the crystal. Further charges may be stable in each. Of the levels that can be compared, (+2/+1) differs most: r²SCAN, HSE06 and DD-RSH-CAM put it 78%, 72% and 70% of the way up their gaps, and differ by 8% of the gap. Levels that aren't settled in HSE06 or DD-RSH-CAM are left out of this comparison, and the functionals may differ more on those. These results aren't independent: each hybrid starts from r²SCAN's structures and spins and tries no other charge, and r²SCAN takes HSE06's band edges.", "Across a series of dopants on C's site in this crystal, r²SCAN, HSE06 and DD-RSH-CAM only partly agree on the trend of the levels that all three give as values. Among 7 dopants, 14 pairs of those levels have the same charges and lie at least 5% of the gap apart in some functional, and all three put 10 of these pairs in the same order. That leaves out any level that one of them doesn't settle, on which they may agree less. On whether a dopant can turn positive, negative, both or neither anywhere in the gap, they agree for 7 of the 7 whose stable charges all three give."]}, "run_times": {"this_property": ["Our DFT code, r²SCAN DFPT permittivity and Born charges with their ground state (2 atoms, 432 k-points, further k-points of its own for the field's response): 5 s on 4 vCPUs (Intel Xeon Platinum 8488C).", "Our DFT code, RPA@r²SCAN dielectric matrix at one q-point with its ground state (2 atoms, 16 k-points, 186 empty bands, 150 eV screening cutoff): 2 s on 4 vCPUs (Intel Xeon).", "Our DFT code, DD-RSH-CAM single point (2 atoms, 432 k-points): 3 s on 16 vCPUs (AMD EPYC).", "Our DFT code, DD-RSH-CAM's screened stand-in single point with band energies (2 atoms, 432 k-points, bands at 1 k-point): 5 s on 16 vCPUs (AMD EPYC).", "Our DFT code, r²SCAN single point (2 atoms, 432 k-points): 3 s on 4 vCPUs (AMD EPYC).", "Our DFT code, HSE06 single point with band energies (2 atoms, 432 k-points, bands at 1 k-point): 4 s on 16 vCPUs (AMD EPYC).", "Our DFT code, r²SCAN single point with band energies (2 atoms, 10×10×10 k-mesh, bands at 4 k-points): 3 s on 4 vCPUs (AMD EPYC).", "Our DFT code, r²SCAN DFPT Γ-point phonons, permittivity and Born charges with their ground state (2 atoms, 432 k-points, further k-points of its own for the field's response): 5 s on 4 vCPUs (AMD EPYC).", "pydefect, finite-size charge corrections, 27 runs: 2 to 3 s each on 4 vCPUs (AMD EPYC), summing to 66 s.", "Its runs, timed or not, include those on the perfect crystal, and the semilocal search for the defect's structures."]}}